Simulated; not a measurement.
{"formula": "Ca2FeNbO6", "space_group": "P2_1/c", "property": "electric field gradients and quadrupole couplings", "method": {"name": "r²SCAN+U (U = 2.5 eV on Fe)", "program": "dft", "known_error": "In our tests on 74 crystals, none a known magnet or with a U, 83 quadrupole couplings lay typically 10% from the measured ones, but small ones can be far off, and in four salts with nearly degenerate d orbitals Fe's Mössbauer splittings were mostly 1.6 to 3 times too large."}, "notes": ["The gradients are for atoms at rest. Vzz is the tensor's principal value of largest size. A coupling is the size of eQVzz/h, for the isotope's tabulated quadrupole moment Q (Stone, IAEA, INDC(NDS)-0833, 2021). A site's number counts its element's sites in the structure's order.", "The gradients are those of the magnetic state, whose order, uneven filling of the orbitals or slight distortion can give a site a gradient or an asymmetry that the structure's symmetry forbids. Where it makes a site's atoms differ, the largest is given. An NQR line leaves out the hyperfine field of that order, which would split it.", "The remaining notes are on the crystal's structure and ground state.", "In our tests on oxides, the gap in r²SCAN with a U missed measured ones by 0.5 eV on average, and was about as often too wide as too narrow.", "r²SCAN+U can choose the wrong magnetic order, or give one to a crystal that really has none."], "caution": "Some of these results are doubtful; see the notes after them.", "structure": {"cell": {"a": 5.425, "b": 5.569, "c": 9.439, "beta": 124.91}, "sites": [["Ca", "4e", 0.237, 0.0495, 0.7486], ["Fe", "2a", 0, 0, 0], ["Nb", "2d", 0.5, 0, 0.5], ["O", "4e", 0.1605, 0.2025, 0.4544], ["O", "4e", 0.251, 0.7084, 0.4518], ["O", "4e", 0.3416, 0.0272, 0.2521]], "relaxed_in": "r²SCAN+U (U = 2.5 eV on Fe)", "starting_structure": "a calculated one from the Alexandria database"}, "values": {"sites": {"Ca": {"Vzz_1e21_V_per_m2": -2.17, "asymmetry": 0.15, "isotope": "43Ca", "quadrupole_coupling_size_MHz": 2.14, "highest_NQR_line_MHz": 0.457}, "Fe": {"Vzz_1e21_V_per_m2": -0.77, "asymmetry": 0.4}, "Nb": {"Vzz_1e21_V_per_m2": -1.35, "asymmetry": 0.77, "Vzz_axis": "at 39° to its shortest bond (to O)", "isotope": "93Nb", "quadrupole_coupling_size_MHz": 10.4, "highest_NQR_line_MHz": 1.65}, "O1": {"Vzz_1e21_V_per_m2": 2.37, "asymmetry": 0.85, "isotope": "17O", "quadrupole_coupling_size_MHz": 1.47, "highest_NQR_line_MHz": 0.399}, "O2": {"Vzz_1e21_V_per_m2": 2.44, "asymmetry": 0.76, "isotope": "17O", "quadrupole_coupling_size_MHz": 1.51, "highest_NQR_line_MHz": 0.415}, "O3": {"Vzz_1e21_V_per_m2": 2.63, "asymmetry": 0.29, "isotope": "17O", "quadrupole_coupling_size_MHz": 1.63, "highest_NQR_line_MHz": 0.48}}}, "ground_state": {"method": "r²SCAN+U", "program": "dft", "energy_above_hull_meV_per_atom": 0, "magnetic_order": "antiferromagnetic"}, "notes_on_the_results": {"notes": ["By Löwdin's projections, Nb's d orbitals hold 3.09 electrons, and dxy + dx²−y² − (dxz + dyz)/2 − dz² is −0.03, with z along the axis of Vzz. These counts move charge from anions to cations, so they compare only between sites with like neighbours, and to about 0.03 electron. A positive imbalance makes Vzz more positive, but uneven p orbitals, which aren't counted, often outweigh it.", "Where the asymmetry is near 1, Vzz's sign and axis say little."]}, "run_times": {"this_property": ["r²SCAN+U single point with electric field gradients (40 atoms, 96 k-points, spin-polarised): 43 s on 16 vCPUs (AMD EPYC).", "r²SCAN+U single point (40 atoms, 96 k-points, spin-polarised): 73 s on 16 vCPUs (AMD EPYC).", "Together these used 31 vCPU-minutes."]}}